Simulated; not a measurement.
{"formula": "AgCd2AtO6", "space_group": "R3", "property": "relaxed structure and formation energy", "method": {"name": "r²SCAN", "program": "our DFT code", "known_error": "On oxides and halides in our tests, it missed measured formation enthalpies by 0.07 eV per atom and volumes by 1% on average."}, "notes": ["A learned potential took the relaxation's first steps, and DFT finished it. No distortion of lower symmetry was looked for, except any that an order of spins or orbitals brings, so the crystal may be unstable against one.", "The values with spin–orbit coupling rest on a further run, with no atom moved. All the others leave it out. In our tests on six compounds, our DFT code and VASP differed by 0.01 eV per atom on average in the coupling's effect on the formation energy.", "The hull is built from a list of measured and predicted phases of these elements, in the same method. Most of those were relaxed by a learned potential and then loosely by DFT, which in a few left the potential's cell as it was.", "A label such as Cd1 counts that element's sites, in the structure's order.", "Our list of phases has no other structure of this formula, so none was compared.", "Nearly all the compounds of At from which the hull is built are copies of like elements' compounds, so a missing competing phase is likelier than usual.", "Spin–orbit coupling, left out unless a result names it, is strong in At. In our r²SCAN tests it raised four astatides' formation energies by 0.2 eV per At atom, lowered KAtF₄'s by as much, and narrowed the astatides' gaps by up to 0.9 eV.", "Astatine has no stable isotope, so this crystal is radioactive.", "r²SCAN puts Cu's and Ag's filled d levels too high, so such a compound's gap is typically 0.8 to 1.5 eV too narrow, and can close."], "caution": "Some of these results are doubtful; see the notes after them.", "values": {"formation_energy_eV_per_atom": -0.64, "energy_above_hull_meV_per_atom": 59, "band_gap_eV": 0.0, "states_at_fermi_level_per_eV_per_atom": 0.2, "unenhanced_sommerfeld_coefficient_mJ_per_K2_per_mol_of_atoms": 0.46, "density_g_per_cm3": 7.66, "volume_Å3_per_atom": 13.84, "magnetic_order": "none", "formation_energy_with_spin_orbit_eV_per_atom": -0.569, "band_gap_with_spin_orbit_eV": 0.0, "states_at_fermi_level_with_spin_orbit_per_eV_per_atom": 0.19, "dimensions_of_bonding": 3, "is_polar": true, "nearest_neighbours_Å": {"At–O": 2.06, "Cd–O": 2.22, "Ag–O": 2.28}, "neighbours": {"Ag": "6 O (3 at 2.28 and 3 at 2.36 Å) [AgO₆ octahedron, angles 84 to 100°]", "Cd1": "6 O (3 at 2.22 and 3 at 2.49 Å) [CdO₆ octahedron, uneven bonds, angles 74 to 112°]", "Cd2": "6 O (3 at 2.25 and 3 at 2.49 Å) [CdO₆ octahedron, uneven bonds, angles 67 to 112°]", "At": "6 O at 2.06 Å", "O1": "1 At at 2.06 Å, 2 Cd at 2.25 and 2.49 Å and 1 Ag at 2.36 Å", "O2": "1 At at 2.06 Å, 2 Cd at 2.22 and 2.49 Å and 1 Ag at 2.28 Å"}, "shortest_distances_of_other_pairs_Å": {"Ag–Cd": 3.21}, "lowest_mixture_of_other_formulas": [{"formula": "CdAt2O6", "space_group": "P2_12_12_1", "share_of_atoms": 0.45, "formation_energy_eV_per_atom": -0.632, "structure_is_by_analogy": true}, {"formula": "Ag2CdO4", "space_group": "I4_1/a", "share_of_atoms": 0.35, "formation_energy_eV_per_atom": -0.468, "structure_is_by_analogy": true}, {"formula": "CdO", "space_group": "Fm-3m", "share_of_atoms": 0.2, "formation_energy_eV_per_atom": -1.257, "structure_is_from": "the Materials Project"}], "energy_above_that_mixture_meV_per_atom": 59}, "structure": {"cell": {"a": 5.694, "c": 14.788}, "sites": [["Ag", "3a", 0, 0, 0], ["Cd", "3a", 0, 0, 0.2168], ["Cd", "3a", 0, 0, 0.7241], ["At", "3a", 0, 0, 0.5074], ["O", "9b", -0.0063, 0.3747, 0.7685], ["O", "9b", 0.0128, 0.7258, 0.5947]], "relaxed_in": "r²SCAN", "before_relaxation": {"source": "a guess, made by putting other elements into another crystal's structure, with its cell estimated from like compounds, by learned potentials and a fit to DFT's volumes", "space_group": "R3", "cell": {"a": 5.687, "c": 14.855}, "sites": [["Ag", "3a", 0, 0, 0], ["Cd", "3a", 0, 0, 0.2178], ["Cd", "3a", 0, 0, 0.7249], ["At", "3a", 0, 0, 0.5089], ["O", "9b", 0.0021, 0.3761, 0.7728], ["O", "9b", 0.0093, 0.726, 0.5996]]}}, "notes_on_the_results": {"notes": ["The states at the Fermi level are averaged over about 0.1 eV. Its bands overlap so little that this average may be what gives it most of them, so they and the Sommerfeld coefficient are only rough.", "Through its 6 O, Ag shares a face with 1 Cd, edges with 3 Cd, and corners with 3 Cd and 6 At. Through its 6 O, Cd1 shares a face with 1 Ag, edges with 3 At, and corners with 3 Ag and 6 Cd (Cd–O–Cd 117 to 125°). Through its 6 O, Cd2 shares a face with 1 At, edges with 3 Ag, and corners with 6 Cd (Cd–O–Cd 117 to 125°) and 3 At. Through its 6 O, At shares a face with 1 Cd, edges with 3 Cd, and corners with 6 Ag and 3 Cd.", "The formation energy is relative to fcc Ag, hcp Cd, solid At₂ (a calculated form, as the solid has never been made) and O₂ molecules.", "The relaxed crystal is itself among the listed phases, one built by analogy with a form of AgCd₂IO₆.", "No lower state came from starting with parallel or opposed spins. The first, coarse run had moments, which died in the relaxation.", "It has no gap, as the valence and conduction bands overlap, by at least 0.11 eV.", "With spin–orbit coupling it has no gap, as the valence and conduction bands overlap by at least 0.11 eV. Without it there is none, as they overlap by at least 0.11 eV. The two overlaps come from different k-points, so a change in them needn't all be the coupling's."]}, "run_times": {"relaxation_and_ground_state": ["The learned potential PET-MAD, first guess at the structure, which DFT may not use (10 atoms): 15 s on 4 vCPUs (AMD EPYC).", "Our DFT code, r²SCAN single point, 7 runs: from 6 s (10 atoms, 5×5×5 k-mesh, light settings) to 35 s (20 atoms, 64 k-points, spin-polarised, light settings) on 4 vCPUs (AMD EPYC), summing to 2.0 min.", "Our DFT code, r²SCAN single point, 3 runs: from 16 s (10 atoms, 9×9×9 k-mesh) to 37 s (20 atoms, 64 k-points, spin-polarised, light settings) on 16 vCPUs, summing to 79 s.", "Our DFT code, r²SCAN relaxation, 2 runs (10 atoms, 320 k-points, spin-polarised, 8 steps): 2.0 to 2.8 min each on 16 vCPUs (Intel Xeon).", "Our DFT code, r²SCAN single point with band energies, 2 runs (10 atoms, 7×7×7 k-mesh): 33 s (bands at 294 k-points) and 1.8 min (bands at 981 k-points) on 16 vCPUs (Intel Xeon).", "Our DFT code, r²SCAN single point with band energies, 2 runs (10 atoms, 7×7×7 k-mesh): 17 s (bands at 15 k-points) and 18 s (bands at 18 k-points) on 4 vCPUs (AMD EPYC).", "Our DFT code, r²SCAN single point with density of states (10 atoms, 5×5×5 k-mesh, 10×10×10 k-mesh for the density of states): 14 s on 16 vCPUs (Intel Xeon).", "Our DFT code, r²SCAN+SOC single point with density of states (10 atoms, 5×5×5 k-mesh, 10×10×10 k-mesh for the density of states): 81 s on 16 vCPUs (Intel Xeon).", "Our DFT code, r²SCAN+SOC single point with band energies (10 atoms, 5×5×5 k-mesh, bands at 10 k-points): 32 s on 16 vCPUs (Intel Xeon).", "Together these used 3.0 vCPU-hours."]}}